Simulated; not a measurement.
{"formula": "ScSb", "space_group": "Fm-3m", "property": "band gap", "method": {"name": "HSE06, without phonons or spin–orbit coupling, but for the values that name the coupling", "program": "dft", "known_error": "In our tests HSE06 closed several narrow gaps, of up to 0.3 eV, and an optical one of 0.75 eV. A zero can also be false where the real crystal has a lower symmetry."}, "values": {"band_gap_eV": 0.0, "band_gap_with_spin_orbit_eV": 0.0}, "structure": {"cell": {"a": 5.86}, "sites": [["Sc", "4a", 0, 0, 0], ["Sb", "4b", 0.5, 0.5, 0.5]], "relaxed_in": "r²SCAN+rVV10", "starting_structure": "a measured one from the Crystallography Open Database"}, "ground_state": {"method": "r²SCAN+rVV10", "program": "dft", "energy_above_hull_meV_per_atom": 0, "band_gap_eV": 0.0, "band_gap_with_spin_orbit_eV": 0.0, "magnetic_order": "none"}, "notes_on_the_results": {"notes": ["When HSE06 is made self-consistent with spin–orbit coupling, there is still no gap."]}, "run_times": {"this_property": ["HSE06 single point with band energies (2 atoms, 7×7×7 k-mesh, bands at 1 k-point): 6 s on 16 vCPUs (AMD EPYC 9R45).", "r²SCAN+SOC single point with band energies (2 atoms, 8×8×8 k-mesh, with a search for the band edges): 7 s on 4 vCPUs (AMD EPYC).", "HSE06+SOC single point with band energies (2 atoms, 7×7×7 k-mesh, bands at 2 k-points): 44 s on 16 vCPUs (AMD EPYC).", "r²SCAN single point, 2 runs (2 atoms): 1 s (6×6×6 k-mesh) and 3 s (16×16×16 k-mesh) on 4 vCPUs (AMD EPYC).", "r²SCAN single point with band energies (2 atoms, 1,024 k-points, bands at 145 k-points): 3 s on 4 vCPUs (AMD EPYC).", "Together these used 14 vCPU-minutes."]}}